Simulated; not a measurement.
{"formula": "Cs2CdZnSb2", "space_group": "Ibam", "property": "electric field gradients and quadrupole couplings", "method": {"name": "r²SCAN+rVV10", "program": "dft", "known_error": "In our tests on 74 crystals, 83 quadrupole couplings of various elements lay typically 10% from the measured ones, and within 25% four times in five, though small ones can be far off."}, "notes": ["The gradients are for atoms at rest. Vzz is the tensor's principal value of largest size. A coupling is the size of eQVzz/h, for the isotope's tabulated quadrupole moment Q (Stone, IAEA, INDC(NDS)-0833, 2021).", "Spin–orbit coupling is left out, which can move the gradients at and beside Sb. In our tests it moved some heavy elements' by next to nothing, and Bi's in Bi₂Se₃ by over half."], "caution": "Some of these results are doubtful; see the notes after them.", "structure": {"cell": {"a": 6.823, "b": 17.633, "c": 6.802}, "sites": [["Cs", "8j", 0.2404, 0.1753, 0], ["Cd", "4a", 0, 0, 0.25], ["Zn", "4b", 0.5, 0, 0.25], ["Sb", "8j", 0.231, 0.4107, 0]], "relaxed_in": "r²SCAN+rVV10", "starting_structure": "a calculated one from the Alexandria database"}, "values": {"sites": {"Cs": {"Vzz_1e21_V_per_m2": 0.41, "asymmetry": 0.14, "isotope": "133Cs", "quadrupole_coupling_size_MHz": 0.034, "highest_NQR_line_MHz": 0.007}, "Cd": {"Vzz_1e21_V_per_m2": -0.49, "asymmetry": 0.53}, "Zn": {"Vzz_1e21_V_per_m2": -0.89, "asymmetry": 0.53, "isotope": "67Zn", "quadrupole_coupling_size_MHz": 2.62, "highest_NQR_line_MHz": 0.748}, "Sb": {"Vzz_1e21_V_per_m2": -6.67, "asymmetry": 0.27, "Vzz_axis": "at 45° to its shortest bond (to Zn)", "isotope": "121Sb", "quadrupole_coupling_size_MHz": 87.5, "highest_NQR_line_MHz": 25.9}}}, "ground_state": {"method": "r²SCAN+rVV10", "program": "dft", "energy_above_hull_meV_per_atom": 27, "magnetic_order": "none"}, "notes_on_the_results": {"notes": ["By Löwdin's projections, Sb's p orbital along the axis of Vzz holds 1.46 electrons, and the two across it 1.38 each on average. These counts move charge from anions to cations, so they compare only between sites with like neighbours, and to about 0.03 electron. In our tests an imbalance of under 0.2 electron followed the gradient poorly.", "At Cs, Cd and Zn, a coarser mesh of k-points may change the gradient by up to a quarter, or by 0.04 × 10²¹ V/m² where it is small.", "The remaining notes are on the crystal's structure and ground state.", "The ground state's bands, in r²SCAN+rVV10, touch or overlap only slightly, and that functional can close a real gap.", "Spin–orbit coupling takes the ground state's density of states at the Fermi level from 0.12 to 0.08 per eV per atom."]}, "run_times": {"this_property": ["r²SCAN+rVV10 single point with electric field gradients, 2 runs (12 atoms): 9 s (200 k-points) and 14 s (480 k-points) on 16 vCPUs (AMD EPYC).", "r²SCAN+rVV10 single point (12 atoms, 200 k-points): 12 s on 16 vCPUs (AMD EPYC).", "Together these used 9.3 vCPU-minutes."]}}